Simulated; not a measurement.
{"formula": "CaTiSn(PO4)3", "space_group": "R3c", "property": "Mössbauer parameters", "of": {"nucleus": "119Sn"}, "method": {"name": "r²SCAN", "program": "dft", "known_error": "In our tests its isomer shifts missed 27 measured ones by 0.12 mm/s on average, and its splittings were typically a quarter off, and too large for tin(II)."}, "notes": ["The parameters are for atoms at rest. Velocities are for the γ ray of 23.87 keV. They are calculated without the U, on the structure and in the magnetic order that r²SCAN+U gave. The splitting has the sign of eQVzz, for the excited level's tabulated quadrupole moment Q of −132 mb (Stone, IAEA, INDC(NDS)-0833, 2021).", "The hyperfine field rests on the calculated magnetic order, leaves out its orbital and dipolar parts, and isn't given as a value. At Sb in Pd₂MnSb it was 15% too large (Phys. Rev. C 13, OSTI 7362589).", "The isomer shift is against CaSnO₃ or SnO₂, from the density at the nucleus by a straight line that is fitted to the measured shifts of 27 sites. How well it ranks similar crystals hasn't been tested.", "Spin–orbit coupling is left out, which can move the gradients at and beside Sn. In our tests it moved some heavy elements' by next to nothing, and Bi's in Bi₂Se₃ by over half.", "The gradients are those of the magnetic state, whose order, uneven filling of the orbitals or slight distortion can give a site a gradient or an asymmetry that the structure's symmetry forbids.", "The remaining notes are on the crystal's structure and ground state.", "r²SCAN+U can choose the wrong magnetic order, or give one to a crystal that really has none.", "A U can give moments to a compound with one d electron that really has none, as it does the metal SrVO₃, and VO₂, whose ions really pair."], "caution": "The crystal's structure or ground state is in some doubt; see the notes after the results.", "structure": {"cell": {"a": 8.71, "c": 21.933}, "sites": [["Ca", "6a", 0, 0, 0.0002], ["Ti", "6a", 0, 0, 0.1425], ["Sn", "6a", 0, 0, 0.3494], ["P", "18b", -0.003, 0.2917, 0.2455], ["O", "18b", 0.0022, 0.1981, 0.1883], ["O", "18b", 0.0201, 0.1835, 0.9136], ["O", "18b", 0.1442, 0.4569, 0.9713], ["O", "18b", 0.1624, 0.4764, 0.2467]], "relaxed_in": "r²SCAN+U (U = 1.4 eV on Ti)", "starting_structure": "a calculated one from the Materials Project"}, "values": {"sites": {"Sn": {"isomer_shift_mm_per_s": -0.27, "quadrupole_splitting_mm_per_s": -0.01, "Vzz_1e21_V_per_m2": 0.12, "asymmetry": 0, "Vzz_axis": "along c", "contact_hyperfine_field_T": null}}}, "ground_state": {"method": "r²SCAN+U", "program": "dft", "energy_above_hull_meV_per_atom": 17, "magnetic_order": "ferromagnetic", "kind_of_order_is_decided_in_this_method": false}, "notes_on_the_results": {"notes": ["At Sn the calculation gives a contact hyperfine field of +3.0 T, counted as positive along the crystal's net spin moment.", "By Löwdin's projections, Sn's valence shell holds 0.74 s and 1.38 p electrons, of which the p orbital along the axis of Vzz holds 0.46 electrons, and the two across it 0.46 each on average. These counts move charge from anions to cations, so they compare only between sites with like neighbours, and to about 0.03 electron. In our tests an imbalance of under 0.2 electron followed the gradient poorly. In a few test crystals an s electron was worth about +3.6 mm/s of shift, and a p electron −0.4.", "The remaining notes are on the crystal's structure and ground state.", "The magnetic order is undecided, since the lowest states are too close to rank with confidence.", "The gap depends on the order: in r²SCAN+U and on the same k-points, another state, with opposed spins and no net moment, has a gap that is 0.06 eV wider.", "The electrons with a U may settle in several states, and this is the lowest that a search found in this cell."]}, "run_times": {"this_property": ["r²SCAN single point (36 atoms, 3×3×3 k-mesh, spin-polarised): 88 s on 4 vCPUs (AMD EPYC).", "r²SCAN single point, 2 runs (36 atoms, 108 k-points, spin-polarised): 55 to 71 s each on 16 vCPUs.", "r²SCAN single point with electric field gradients (36 atoms, 108 k-points, spin-polarised): 51 s on 16 vCPUs (AMD EPYC).", "Together these used 53 vCPU-minutes."]}}